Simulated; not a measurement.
{"formula": "BiCuOSe", "space_group": "P4/nmm", "property": "relaxed structure and ground state", "method": {"name": "optB88-vdW", "program": "VASP 6.6.1", "in_general": "The crystal is relaxed with density functional theory in VASP, a plane-wave PAW code, using optB88-vdW, a nonlocal van der Waals functional, with spin. DFT starts from a learned potential's guess (PET-MAD or PET-OMat) where that lies near the starting structure, and from the starting structure too where the guess goes far. A few collinear magnetic orders are tried wherever a moment survives, and the relaxation keeps the starting symmetry unless such an order lowers it. All this is at 0 K, for perfectly ordered crystals, without zero-point energy, spin–orbit coupling or a Hubbard U. VASP gives the energies, forces and stresses, and our own optimiser moves the atoms and the cell, with the stress corrected for the finite cutoff.", "caveats": ["Spin–orbit coupling, which is left out, may narrow or close this gap. In our tests on 266 insulators with bismuth, pooled over methods from PBE and r²SCAN to hybrids and G₀W₀, it took 0.45 eV off the gap in the median, and up to 1.7."]}, "structure": {"origin_choice": 2, "cell": {"a": 3.951, "c": 9.096}, "sites": [["Bi", "2c", 0.25, 0.25, 0.3605], ["Cu", "2a", 0.75, 0.25, 0], ["O", "2b", 0.75, 0.25, 0.5], ["Se", "2c", 0.25, 0.25, 0.8249]], "relaxed_in": "optB88-vdW", "starting_structure": "a calculated one from the Materials Project", "before_relaxation": {"space_group": "P4/nmm", "origin_choice": 2, "cell": {"a": 3.95, "c": 9.068}, "sites": [["Bi", "2c", 0.25, 0.25, 0.3602], ["Cu", "2a", 0.75, 0.25, 0], ["O", "2b", 0.75, 0.25, 0.5], ["Se", "2c", 0.25, 0.25, 0.8272]]}}, "values": {"volume_Å3_per_atom": 17.75, "density_g_per_cm3": 8.59, "formation_energy_eV_per_atom": -0.735, "band_gap_eV": 0.29, "least_direct_gap_eV": 0.35, "magnetic_order": "none"}, "notes_on_the_results": {"notes": ["Relaxed BiCuOSe: space group P4/nmm, 8 atoms in the primitive cell, 17.75 Å³ per atom, 8.59 g/cm³", "Neighbours: Bi has 4 O at 2.35 Å and 4 Se at 3.26 Å. Cu has 4 Se at 2.54 Å and 4 Cu at 2.79 Å [CuSe₄ tetrahedron, angles 102 to 113°]. O has 4 Bi at 2.35 Å. Se has 4 Cu at 2.54 Å and 4 Bi at 3.26 Å. The shortest Bi–Bi distance is 3.77 Å and Bi–Cu 3.83 Å.", "The strongest bonds, judged by their lengths, form layers, but the longer bonds between those, of which the shortest is Bi–Se at 3.26 Å, add up to enough for the network to count as three-dimensional.", "Formation energy: −0.735 eV per atom, from rhombohedral Bi (space group R-3m), fcc Cu (space group Fm-3m), O₂ molecules and trigonal Se (space group P3_121).", "Magnetism: no moments survive from a start with parallel spins.", "Band gap (optB88-vdW): 0.29 eV, indirect, from a point near k = (0.17, 0.17, 0) to Z. The least direct gap is 0.35 eV, at Z. Spin–orbit coupling, which is left out, may narrow or close this gap. In our tests on 266 insulators with bismuth, pooled over methods from PBE and r²SCAN to hybrids and G₀W₀, it took 0.45 eV off the gap in the median, and up to 1.7. Here k is in the reciprocal axes of the conventional cell."]}, "run_times": {"this_calculation": ["VASP, optB88-vdW single point, 2 runs (8 atoms): 30 s (128 k-points) and 47 s (32 k-points, spin-polarised, light settings) on 16 vCPUs (AMD EPYC).", "The learned potential PET-OMat, finite-difference Hessian to precondition DFT's relaxation, 2 runs (8 atoms): 7 to 8 s each on 4 vCPUs (Intel Xeon).", "VASP, optB88-vdW relaxation, 2 runs (8 atoms): 2.0 min (72 k-points, 4 steps) and 2.0 min (128 k-points, 3 steps) on 16 vCPUs (AMD EPYC).", "VASP, optB88-vdW single point with band energies (8 atoms, 128 k-points, bands at 142 k-points): 88 s on 16 vCPUs (Intel Xeon).", "Together these used 1.8 vCPU-hours."]}}